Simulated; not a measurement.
{"material": "amorphous HfO₂ on monolayer MoTe₂", "family": "amorphous insulators on monolayer channels", "design": {"channel": "MoTe2", "host": "Hf", "guest": null, "share": 0.3, "nitrogen": 0}, "what": "one periodic stack of amorphous HfO₂ and monolayer MoTe₂, with two interfaces", "formula": "Hf45Mo12H8O94Te24", "method": "A stack is periodic, with one perfect trigonal prismatic sheet of 12 formula units between the two faces of a film of the insulator. The film was melted and quenched alone by the learned potential PET-MAD, with every mass set to 25 u, and four hydrogens on each face, which extra anions balance (two H₂O in an oxide). Restraints kept it within 21 Å, the anions apart, and each hydrogen on an anion near its face. That potential, with D3's dispersion, laid the sheet on the film and set the stack's height. Then r²SCAN+rVV10 relaxed its atoms for up to about eight steps at Γ, and r²SCAN at one other k-point lined up the sheet and the film's middle by the potentials at their atoms. The insulator's edges are medians over 6 cells of the glass alone, which PET-MAD quenched and r²SCAN relaxed. They are from PBE0 with 1/ε∞ of exact exchange, in one snapshot of PET-MAD's zero-point and 300 K vibrations. The sheet is cut from the 2H crystal, as r²SCAN+rVV10 relaxes that. Its edges are the free sheet's in HSE06, each moved as spin–orbit coupling moves r²SCAN's. The code is our DFT code, but for the crystal, the spin–orbit shifts and the glass's ε∞, which are VASP's.", "check_against_measurements": {"summary": "This method failed its check, against 20 barriers for holes by photoemission on MoS₂ and WS₂ of one or more layers. A change of insulator was 1.31 eV off (root mean square), where 0.5 was allowed and predicting no change gives 1.28. The values were 1.0 eV off, and the worst, one each of TiO₂ and ZnO, 2.5 eV. Three changes of channel on silica were 0.95 eV off, against 0.57. Six conduction edges by internal photoemission were from 0.4 eV too low to 1.4 eV too high. These figures are from before hydrogen was tethered to the anions in the melt. The channel's gap, which the barrier for electrons subtracts, is unchecked, as are the density, the permittivity and the bonds.", "properties": {}}, "caveats": ["The barriers rest on the dipoles of the film's faces, which the potential and the assumed amount of hydrogen set, and the standard errors leave that out. The potential feels no long-range field, and nothing keeps a film unpolarised. So a stack's barriers are for the film's middle, between faces whose own can differ by 2 eV. An insulator that is grown on a sheet may meet it quite differently, and its screening of the sheet's gap isn't included.", "A stack has a gap if r²SCAN gives it over 0.3 eV at its one k-point. The others are averaged in, and the mean is unsound if they are the majority.", "By our own rule, a cell is partly crystallised if its cations' strongest Bragg peak is over half a perfect crystal's. Glassy ones have 0.15 to 0.4 of it, and some lie between.", "The hybrid's gaps of these glasses can miss those of real films by about 2 eV either way. Silica's is 9.9 eV against a measured 8.9 (Afanas'ev and Stesmans, 2000).", "The quick quench leaves defects in some films, such as molecules of water, or silicon with under four anions."], "this_stack": {"electron_barrier_ev": 1.467, "hole_barrier_ev": 3.394, "r2scan_gap_at_one_k_point_ev": 1.516}, "mean_of_all_stacks": {"electron_barrier_ev": 1.716, "hole_barrier_ev": 3.143, "percent_with_a_gap": 100.0}, "partly_crystallised": false, "strongest_bragg_peak_of_the_cations": 0.264, "closest_pair_across_without_hydrogen": {"atoms": "Te–O", "angstrom": 2.99}, "hydrogens_on_no_anion": 0, "quench_ps": 13.8, "structure_from_learned_potential": {"lattice_angstrom": [[12.271, 0.0, 0.0], [-6.135, 10.627, 0.0], [0.0, 0.0, 24.092]], "sites_fractional": [["Mo", 0.1706, 0.6783, 0.0674], ["Te", 0.8368, 0.3444, 0.9932], ["Te", 0.8349, 0.3444, 0.1426], ["Mo", 0.3373, 0.0115, 0.0664], ["Te", 0.0035, 0.6777, 0.9926], ["Te", 0.0032, 0.6776, 0.1417], ["Mo", 0.1697, 0.1773, 0.0671], ["Te", 0.8339, 0.8418, 0.9949], ["Te", 0.8366, 0.8442, 0.1419], ["Mo", 0.3369, 0.5126, 0.0668], ["Te", 0.003, 0.1812, 0.9949], ["Te", 0.0032, 0.1782, 0.1424], ["Mo", 0.5045, 0.8454, 0.0671], ["Te", 0.1689, 0.5109, 0.9929], ["Te", 0.1715, 0.5127, 0.1425], ["Mo", 0.5044, 0.3444, 0.0666], ["Te", 0.1696, 0.0111, 0.9922], ["Te", 0.1706, 0.0097, 0.1409], ["Mo", 0.668, 0.6757, 0.0681], ["Te", 0.3365, 0.3442, 0.9925], ["Te", 0.3379, 0.3462, 0.1401], ["Mo", 0.8357, 0.0119, 0.0681], ["Te", 0.5038, 0.6781, 0.9925], ["Te", 0.5025, 0.6779, 0.1421], ["Mo", 0.6697, 0.1774, 0.0673], ["Te", 0.3372, 0.8444, 0.9924], ["Te", 0.3377, 0.8456, 0.1414], ["Mo", 0.8359, 0.5111, 0.0674], ["Te", 0.5039, 0.1774, 0.9919], ["Te", 0.5029, 0.178, 0.1417], ["Mo", 0.0039, 0.8444, 0.0672], ["Te", 0.6701, 0.5112, 0.9925], ["Te", 0.6691, 0.5096, 0.142], ["Mo", 0.0033, 0.3467, 0.0689], ["Te", 0.6705, 0.0115, 0.992], ["Te", 0.6697, 0.0118, 0.1425], ["Hf", 0.5284, 0.3976, 0.3346], ["Hf", 0.9362, 0.0633, 0.6964], ["O", 0.2884, 0.4209, 0.46], ["O", 0.2929, 0.9956, 0.443], ["O", 0.8182, 0.8585, 0.4338], ["O", 0.8174, 0.0109, 0.6319], ["O", 0.9378, 0.1033, 0.4831], ["O", 0.5149, 0.121, 0.6433], ["O", 0.2919, 0.1287, 0.3616], ["O", 0.727, 0.8842, 0.5501], ["Hf", 0.185, 0.6562, 0.3767], ["O", 0.6803, 0.439, 0.845], ["O", 0.0566, 0.2811, 0.302], ["O", 0.2708, 0.8983, 0.6716], ["O", 0.3723, 0.6757, 0.3525], ["O", 0.0325, 0.808, 0.6576], ["O", 0.0643, 0.9657, 0.441], ["O", 0.886, 0.8427, 0.8077], ["O", 0.0364, 0.0211, 0.3425], ["Hf", 0.9954, 0.3379, 0.366], ["O", 0.8307, 0.1265, 0.3726], ["O", 0.1266, 0.8301, 0.5058], ["O", 0.6414, 0.045, 0.7219], ["Hf", 0.0483, 0.5994, 0.5272], ["Hf", 0.3027, 0.8584, 0.4953], ["O", 0.9564, 0.3259, 0.4543], ["O", 0.6403, 0.3039, 0.5332], ["O", 0.0816, 0.2279, 0.4043], ["O", 0.6654, 0.3223, 0.728], ["O", 0.903, 0.7099, 0.4026], ["O", 0.4712, 0.3517, 0.4241], ["O", 0.1692, 0.806, 0.3516], ["Hf", 0.4987, 0.4836, 0.626], ["O", 0.7504, 0.1472, 0.5348], ["O", 0.3339, 0.7804, 0.4317], ["Hf", 0.2721, 0.2794, 0.7603], ["O", 0.6262, 0.897, 0.8242], ["O", 0.1142, 0.2296, 0.7115], ["Hf", 0.1844, 0.2821, 0.6285], ["O", 0.4483, 0.3205, 0.7774], ["O", 0.9299, 0.3498, 0.7752], ["Hf", 0.0928, 0.3041, 0.4877], ["O", 0.7298, 0.5187, 0.6119], ["O", 0.5588, 0.9029, 0.6212], ["O", 0.6068, 0.1647, 0.4388], ["O", 0.5744, 0.8689, 0.4759], ["O", 0.8766, 0.0472, 0.774], ["O", 0.3852, 0.187, 0.5006], ["O", 0.4322, 0.6599, 0.5438], ["Hf", 0.7244, 0.5011, 0.5306], ["Hf", 0.0117, 0.0313, 0.8142], ["O", 0.1442, 0.4202, 0.6492], ["O", 0.5423, 0.5689, 0.3461], ["O", 0.7014, 0.1838, 0.2727], ["O", 0.4753, 0.2987, 0.6144], ["O", 0.681, 0.1752, 0.8126], ["O", 0.9239, 0.233, 0.6841], ["O", 0.5796, 0.4587, 0.6967], ["Hf", 0.7761, 0.2358, 0.7311], ["Hf", 0.6172, 0.9765, 0.5431], ["O", 0.6705, 0.8187, 0.3528], ["Hf", 0.5115, 0.8223, 0.3965], ["Hf", 0.3649, 0.5178, 0.3857], ["Hf", 0.6715, 0.8266, 0.6465], ["O", 0.5003, 0.3633, 0.2553], ["Hf", 0.9212, 0.0403, 0.4039], ["O", 0.0694, 0.0869, 0.6256], ["O", 0.2665, 0.0438, 0.5837], ["O", 0.1257, 0.8293, 0.7646], ["O", 0.5307, 0.6535, 0.4357], ["O", 0.2868, 0.1187, 0.7124], ["O", 0.1091, 0.2582, 0.8108], ["O", 0.1683, 0.5801, 0.7332], ["Hf", 0.4834, 0.1685, 0.5682], ["Hf", 0.9214, 0.0417, 0.5606], ["O", 0.6301, 0.6736, 0.6034], ["O", 0.3213, 0.4053, 0.5763], ["Hf", 0.7777, 0.4918, 0.6854], ["Hf", 0.1555, 0.9546, 0.3738], ["O", 0.9936, 0.9332, 0.5409], ["Hf", 0.8775, 0.5312, 0.387], ["O", 0.3141, 0.7172, 0.6548], ["Hf", 0.5386, 0.9893, 0.8001], ["Hf", 0.7766, 0.2877, 0.4781], ["Hf", 0.2793, 0.9955, 0.7837], ["O", 0.0427, 0.9835, 0.7262], ["O", 0.8172, 0.3336, 0.3805], ["O", 0.0605, 0.6095, 0.4425], ["O", 0.2063, 0.1043, 0.8127], ["O", 0.0172, 0.2408, 0.5728], ["O", 0.786, 0.4566, 0.4582], ["O", 0.7278, 0.6529, 0.482], ["Hf", 0.5983, 0.7088, 0.5164], ["O", 0.9104, 0.6476, 0.5308], ["Hf", 0.086, 0.3838, 0.7396], ["Hf", 0.4471, 0.1746, 0.417], ["O", 0.5461, 0.9746, 0.36], ["Hf", 0.2819, 0.5868, 0.5903], ["O", 0.2402, 0.7119, 0.5457], ["O", 0.2155, 0.1798, 0.2504], ["O", 0.8076, 0.8493, 0.7029], ["Hf", 0.6752, 0.1572, 0.353], ["O", 0.8941, 0.4185, 0.5443], ["O", 0.4582, 0.9938, 0.5357], ["Hf", 0.3792, 0.3529, 0.501], ["O", 0.3841, 0.9719, 0.8392], ["O", 0.3386, 0.3315, 0.6781], ["Hf", 0.3665, 0.6449, 0.7217], ["O", 0.1774, 0.4798, 0.385], ["O", 0.066, 0.5756, 0.6176], ["O", 0.7732, 0.6171, 0.7471], ["O", 0.9803, 0.0355, 0.8931], ["Hf", 0.135, 0.702, 0.6831], ["O", 0.2878, 0.4602, 0.7595], ["O", 0.4508, 0.0715, 0.7435], ["Hf", 0.9689, 0.3725, 0.6104], ["O", 0.1865, 0.2019, 0.5155], ["Hf", 0.4575, 0.9445, 0.6791], ["Hf", 0.7006, 0.6778, 0.394], ["O", 0.1297, 0.4681, 0.5372], ["O", 0.5544, 0.2416, 0.3481], ["O", 0.3338, 0.3695, 0.3396], ["O", 0.4141, 0.8325, 0.7489], ["Hf", 0.6107, 0.497, 0.7857], ["O", 0.8364, 0.3683, 0.6613], ["O", 0.5979, 0.6405, 0.8113], ["O", 0.7179, 0.5244, 0.3548], ["Hf", 0.946, 0.7807, 0.7362], ["Hf", 0.7024, 0.8153, 0.7828], ["O", 0.0135, 0.5234, 0.3406], ["Hf", 0.4807, 0.2456, 0.6982], ["O", 0.9555, 0.6129, 0.7124], ["O", 0.5701, 0.7558, 0.7178], ["Hf", 0.9301, 0.7912, 0.4796], ["O", 0.4029, 0.5726, 0.6537], ["Hf", 0.1862, 0.0353, 0.5089], ["Hf", 0.1658, 0.2135, 0.3243], ["O", 0.5428, 0.4874, 0.536], ["Hf", 0.1646, 0.9862, 0.6557], ["H", 0.4144, 0.3053, 0.244], ["H", 0.6455, 0.7996, 0.3144], ["H", 0.6609, 0.2201, 0.2516], ["H", 0.1588, 0.1671, 0.2203], ["H", 0.7628, 0.4883, 0.8607], ["H", 0.9068, 0.9684, 0.9107], ["H", 0.1198, 0.2911, 0.848], ["H", 0.6749, 0.242, 0.8311]]}, "structure_after_r2scan": {"lattice_angstrom": [[12.271, 0.0, 0.0], [-6.135, 10.627, 0.0], [0.0, 0.0, 24.092]], "sites_fractional": [["Mo", 0.1103, 0.6936, 0.0554], ["Te", 0.7779, 0.3598, 0.9814], ["Te", 0.7752, 0.3598, 0.1305], ["Mo", 0.2808, 0.026, 0.0556], ["Te", 0.9435, 0.6921, 0.98], ["Te", 0.9432, 0.6926, 0.1301], ["Mo", 0.1103, 0.1937, 0.0553], ["Te", 0.7746, 0.8568, 0.9813], ["Te", 0.7761, 0.8584, 0.1292], ["Mo", 0.2772, 0.5265, 0.055], ["Te", 0.9449, 0.1986, 0.9823], ["Te", 0.9441, 0.193, 0.1309], ["Mo", 0.4435, 0.8578, 0.0547], ["Te", 0.1095, 0.5264, 0.9811], ["Te", 0.1122, 0.5284, 0.1308], ["Mo", 0.4433, 0.358, 0.055], ["Te", 0.1144, 0.026, 0.9819], ["Te", 0.1104, 0.0248, 0.1281], ["Mo", 0.6075, 0.6908, 0.055], ["Te", 0.2764, 0.3588, 0.9802], ["Te", 0.2775, 0.3602, 0.1297], ["Mo", 0.7784, 0.0274, 0.0551], ["Te", 0.4425, 0.6917, 0.9795], ["Te", 0.4431, 0.692, 0.1301], ["Mo", 0.6097, 0.1925, 0.0552], ["Te", 0.2771, 0.8588, 0.9801], ["Te", 0.2785, 0.8589, 0.1302], ["Mo", 0.7764, 0.5268, 0.0553], ["Te", 0.4442, 0.1921, 0.9798], ["Te", 0.4446, 0.1927, 0.1303], ["Mo", 0.943, 0.8576, 0.0547], ["Te", 0.6092, 0.525, 0.9801], ["Te", 0.6089, 0.5255, 0.13], ["Mo", 0.9441, 0.3616, 0.0571], ["Te", 0.6108, 0.0261, 0.9802], ["Te", 0.6103, 0.0253, 0.1294], ["Hf", 0.5409, 0.3916, 0.3373], ["Hf", 0.9512, 0.0598, 0.6989], ["O", 0.3055, 0.419, 0.4638], ["O", 0.3082, 0.9908, 0.4471], ["O", 0.8322, 0.8547, 0.4367], ["O", 0.8323, 0.0085, 0.6347], ["O", 0.955, 0.1, 0.4861], ["O", 0.5261, 0.1157, 0.647], ["O", 0.3096, 0.1255, 0.3662], ["O", 0.7423, 0.8813, 0.5532], ["Hf", 0.1986, 0.6503, 0.3804], ["O", 0.7028, 0.4396, 0.8456], ["O", 0.0704, 0.2779, 0.3052], ["O", 0.2844, 0.8928, 0.6727], ["O", 0.3854, 0.6707, 0.356], ["O", 0.0446, 0.8048, 0.6604], ["O", 0.0793, 0.9612, 0.444], ["O", 0.9007, 0.8388, 0.8103], ["O", 0.0535, 0.0188, 0.3455], ["Hf", 0.0095, 0.3331, 0.3693], ["O", 0.8458, 0.1221, 0.3778], ["O", 0.1404, 0.824, 0.5091], ["O", 0.6543, 0.0417, 0.7242], ["Hf", 0.0636, 0.5982, 0.5306], ["Hf", 0.3183, 0.8548, 0.4988], ["O", 0.9714, 0.3209, 0.4582], ["O", 0.6561, 0.2997, 0.5372], ["O", 0.0978, 0.2245, 0.407], ["O", 0.679, 0.3167, 0.7303], ["O", 0.9163, 0.7048, 0.4064], ["O", 0.4854, 0.3469, 0.4277], ["O", 0.1834, 0.8016, 0.3564], ["Hf", 0.5142, 0.4795, 0.6292], ["O", 0.7682, 0.1441, 0.5385], ["O", 0.348, 0.7751, 0.4357], ["Hf", 0.2859, 0.2754, 0.7641], ["O", 0.6403, 0.8918, 0.8258], ["O", 0.1293, 0.226, 0.7144], ["Hf", 0.1996, 0.2789, 0.6321], ["O", 0.4619, 0.3163, 0.7809], ["O", 0.9441, 0.3469, 0.7776], ["Hf", 0.1098, 0.302, 0.4904], ["O", 0.7429, 0.5146, 0.6152], ["O", 0.5742, 0.8999, 0.6238], ["O", 0.6229, 0.1601, 0.4427], ["O", 0.5889, 0.8651, 0.4791], ["O", 0.8892, 0.0428, 0.7755], ["O", 0.4008, 0.1824, 0.5043], ["O", 0.4468, 0.6547, 0.5471], ["Hf", 0.7386, 0.4966, 0.534], ["Hf", 0.021, 0.0272, 0.8182], ["O", 0.1591, 0.4168, 0.652], ["O", 0.5557, 0.5632, 0.3499], ["O", 0.7326, 0.1865, 0.2784], ["O", 0.4897, 0.2947, 0.6175], ["O", 0.6994, 0.17, 0.8151], ["O", 0.9396, 0.2301, 0.6869], ["O", 0.5935, 0.4536, 0.7], ["Hf", 0.7911, 0.2317, 0.7335], ["Hf", 0.6332, 0.974, 0.5459], ["O", 0.6823, 0.8118, 0.3556], ["Hf", 0.5246, 0.8174, 0.3998], ["Hf", 0.3792, 0.5131, 0.3891], ["Hf", 0.6868, 0.8235, 0.649], ["O", 0.5133, 0.3621, 0.2584], ["Hf", 0.9384, 0.0371, 0.4072], ["O", 0.0847, 0.0836, 0.6285], ["O", 0.2795, 0.0405, 0.5873], ["O", 0.1424, 0.8291, 0.7662], ["O", 0.5445, 0.6492, 0.439], ["O", 0.3002, 0.1144, 0.7172], ["O", 0.1218, 0.2572, 0.8127], ["O", 0.1822, 0.5761, 0.7362], ["Hf", 0.4983, 0.1651, 0.5718], ["Hf", 0.9368, 0.0393, 0.5634], ["O", 0.6442, 0.6698, 0.6063], ["O", 0.3366, 0.4, 0.5798], ["Hf", 0.791, 0.4876, 0.6887], ["Hf", 0.1718, 0.9521, 0.3769], ["O", 0.0082, 0.9301, 0.5436], ["Hf", 0.8903, 0.5264, 0.3901], ["O", 0.3288, 0.7122, 0.6581], ["Hf", 0.5522, 0.9853, 0.8033], ["Hf", 0.7927, 0.2844, 0.4811], ["Hf", 0.2939, 0.9934, 0.7892], ["O", 0.0562, 0.9803, 0.7292], ["O", 0.8312, 0.3288, 0.3854], ["O", 0.0749, 0.6048, 0.4462], ["O", 0.2161, 0.0992, 0.8177], ["O", 0.0338, 0.238, 0.5756], ["O", 0.8001, 0.4527, 0.4616], ["O", 0.7417, 0.6493, 0.4857], ["Hf", 0.6131, 0.7058, 0.5193], ["O", 0.9237, 0.6433, 0.5342], ["Hf", 0.1005, 0.3804, 0.7428], ["Hf", 0.4625, 0.1701, 0.4209], ["O", 0.5604, 0.9705, 0.3638], ["Hf", 0.2965, 0.5827, 0.5935], ["O", 0.2554, 0.7083, 0.5492], ["O", 0.2372, 0.1782, 0.2539], ["O", 0.8225, 0.8454, 0.7052], ["Hf", 0.69, 0.1538, 0.356], ["O", 0.9097, 0.4161, 0.5471], ["O", 0.4733, 0.9903, 0.5394], ["Hf", 0.3947, 0.3486, 0.5041], ["O", 0.3993, 0.968, 0.8434], ["O", 0.3534, 0.3261, 0.6817], ["Hf", 0.3816, 0.6407, 0.7248], ["O", 0.1906, 0.4746, 0.3901], ["O", 0.0808, 0.572, 0.6209], ["O", 0.7848, 0.6149, 0.7489], ["O", 0.9561, 0.0412, 0.8899], ["Hf", 0.1488, 0.6977, 0.6869], ["O", 0.3033, 0.457, 0.762], ["O", 0.4624, 0.0649, 0.7472], ["Hf", 0.9835, 0.3691, 0.6129], ["O", 0.2027, 0.1986, 0.5173], ["Hf", 0.4716, 0.9398, 0.6818], ["Hf", 0.7148, 0.6734, 0.3971], ["O", 0.1452, 0.4647, 0.5406], ["O", 0.5693, 0.2367, 0.3519], ["O", 0.3468, 0.3644, 0.3431], ["O", 0.4285, 0.829, 0.7517], ["Hf", 0.6247, 0.493, 0.7892], ["O", 0.8513, 0.3653, 0.664], ["O", 0.6089, 0.6346, 0.8139], ["O", 0.7313, 0.5189, 0.3583], ["Hf", 0.9587, 0.777, 0.7389], ["Hf", 0.715, 0.8088, 0.7853], ["O", 0.0274, 0.5189, 0.3443], ["Hf", 0.4938, 0.2411, 0.7016], ["O", 0.9689, 0.6098, 0.7158], ["O", 0.585, 0.7536, 0.7201], ["Hf", 0.9439, 0.7869, 0.483], ["O", 0.4177, 0.5676, 0.6571], ["Hf", 0.2007, 0.0313, 0.5123], ["Hf", 0.1801, 0.2102, 0.3252], ["O", 0.5575, 0.4822, 0.5391], ["Hf", 0.1794, 0.9818, 0.6602], ["H", 0.431, 0.303, 0.2434], ["H", 0.6569, 0.7921, 0.3172], ["H", 0.7252, 0.2256, 0.2454], ["H", 0.1961, 0.1268, 0.2219], ["H", 0.7801, 0.4895, 0.8655], ["H", 0.8691, 0.0192, 0.8919], ["H", 0.1291, 0.288, 0.8502], ["H", 0.7025, 0.2371, 0.8372]]}, "definitions": "The barrier for holes is the channel's valence edge less the insulator's, and that for electrons is the insulator's conduction edge less the channel's. By our own rule, the glass's valence edge passes over one filled level for every 20 anions, which in oxides usually puts it 0.2 to 0.7 eV under the highest, and with nitrogen can put it further. Its conduction edge passes over up to as many empty levels that are spread over fewer than ten atoms.", "run_times": ["r²SCAN and HSE06 on the channel in our DFT code, 2 runs (3 to 12 atoms): 17 to 235 s each on 16 vCPUs (AMD EPYC, Intel Xeon).", "melt, quench and vibrations of the glass with PET-MAD, 6 runs (99 atoms): 858 to 1,550 s each on 4 vCPUs (AMD EPYC, Intel Xeon).", "r²SCAN relaxation of the glass in our DFT code, 6 runs (99 atoms): 121 to 575 s each on 16 vCPUs (AMD EPYC, Intel Xeon).", "levels of the glass in our DFT code, once with HSE06 and twice with dielectric-dependent PBE0, 6 runs (99 atoms): 457 to 883 s each on 16 vCPUs (AMD EPYC, Intel Xeon).", "melt and quench of the film with PET-MAD, 16 runs (147 atoms): 1,958 to 2,576 s each on 4 vCPUs (AMD EPYC).", "relaxation of the sheet on the film with PET-MAD and D3, 16 runs (183 atoms): 486 to 861 s each on 4 vCPUs (AMD EPYC).", "r²SCAN+rVV10 relaxation of the stack in our DFT code, 16 runs (183 atoms): 149 to 481 s each on 16 vCPUs (AMD EPYC, Intel Xeon)."]}